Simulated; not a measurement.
{"material": "amorphous Si₀.₈P₀.₂O₂.₁ on GaN", "family": "amorphous insulators on GaN and silicon carbide", "design": {"channel": "GaN", "host": "Si", "guest": "P", "share": 0.2, "nitrogen": 0}, "what": "one cell of amorphous Si₀.₈P₀.₂O₂.₁", "formula": "O84P8Si32", "method": "Quenched from the melt with the learned potential PET-MAD, which also gave the vibrations, and relaxed with its cell in r²SCAN (our DFT code). The gap with vibrations is from one snapshot, so its difference from the gap at rest is noisy. A gap is at Γ. It passes over one filled level for every 20 anions, and up to as many empty ones that are spread over fewer than ten atoms. The optical permittivity is from r²SCAN in VASP.", "check_against_measurements": {"summary": "Barriers for holes were compared with 18 photoemission values from three groups, mostly of simple oxides on GaN. A change of insulator within one group's values was 0.63 eV off, against 1.03 eV for predicting no change, but among the metal oxides alone it was hardly better than predicting no change. Barriers for electrons failed the same check (1.6 eV off, no better than no change), and oxynitrides, the interface's own dipole and the other properties are unchecked.", "properties": {"barrier for holes": {"bar": "missed, with an error in a change of 0.63 eV, where 0.5 was allowed and predicting no change gives 1.03", "least_change_taken_as_resolved": "0.65 eV"}}, "failed": {"barrier for electrons": "an error in a change of 1.63 eV, against a bar of 0.50 and 1.60 for predicting no change"}}, "known_limit": "Against 12 measured cases on GaN and SiC, ten of this method's conduction edges were within about 0.8 eV, as often high as low. MgO's was about 3 eV too low, and that of an oxide of Al and Ti 1.5 eV too high. So a change in the barrier for electrons between insulators was no better than predicting none.", "caveats": ["By our own rule, a cell is partly crystallised if its cations' strongest Bragg peak is over half a perfect crystal's. Glassy ones have 0.15 to 0.4 of it, and some lie between.", "The hybrid's gaps of these glasses can miss those of real films by about 2 eV either way. Silica's is 9.9 eV against a measured 8.9 (Afanas'ev and Stesmans, 2000), and MgO's barriers on GaN are 2.3 eV for holes and 0.1 for electrons, against a measured 1.2 and 2.8 (Supardan and colleagues, 2019)."], "quench_ps": 13.8, "partly_crystallised": false, "density_g_cm3": 2.113, "optical_permittivity_zz": 2.056, "gap_ev": {"r2scan": 5.675, "hse06": 6.761, "dielectric_dependent_pbe0": 9.963, "dielectric_dependent_pbe0_with_vibrations": 9.387}, "cations": {"P": {"anions_around": 4.0, "median_bond_angstrom": 1.568}, "Si": {"anions_around": 4.062, "median_bond_angstrom": 1.618}}, "largest_force_left_ev_angstrom": 0.042, "structure_from_learned_potential": {"lattice_angstrom": [[12.66, 0.0, 0.0], [0.0, 12.66, 0.0], [0.0, 0.0, 12.66]], "sites_fractional": [["O", 0.0926, 0.9795, 0.2948], ["O", 0.8517, 0.4774, 0.2831], ["O", 0.7457, 0.5438, 0.449], ["Si", 0.4163, 0.5963, 0.1604], ["O", 0.9045, 0.7123, 0.748], ["Si", 0.7897, 0.8901, 0.5621], ["P", 0.7395, 0.5737, 0.5704], ["O", 0.5843, 0.2023, 0.3181], ["O", 0.4192, 0.5656, 0.8355], ["O", 0.0776, 0.1619, 0.2613], ["Si", 0.0879, 0.0874, 0.369], ["Si", 0.4282, 0.2386, 0.8233], ["O", 0.7258, 0.9351, 0.2619], ["Si", 0.8179, 0.6613, 0.8294], ["O", 0.8608, 0.6065, 0.5902], ["O", 0.1977, 0.1076, 0.431], ["P", 0.4374, 0.9833, 0.4026], ["O", 0.4902, 0.6022, 0.556], ["P", 0.9899, 0.9467, 0.8796], ["O", 0.6175, 0.4278, 0.0157], ["O", 0.3354, 0.5531, 0.2509], ["Si", 0.8244, 0.2982, 0.999], ["Si", 0.8849, 0.0729, 0.0426], ["O", 0.1164, 0.5665, 0.1819], ["Si", 0.5239, 0.9521, 0.1069], ["Si", 0.6036, 0.1772, 0.1902], ["Si", 0.7395, 0.9145, 0.1354], ["O", 0.8139, 0.3719, 0.1024], ["O", 0.3301, 0.7295, 0.7444], ["O", 0.4233, 0.4127, 0.5515], ["O", 0.3105, 0.2704, 0.8615], ["O", 0.1718, 0.0465, 0.1011], ["Si", 0.8705, 0.1139, 0.496], ["O", 0.846, 0.6993, 0.9473], ["O", 0.2454, 0.3396, 0.6331], ["O", 0.4331, 0.7215, 0.171], ["O", 0.6805, 0.682, 0.5843], ["Si", 0.8088, 0.4408, 0.3982], ["O", 0.8926, 0.1979, 0.0351], ["O", 0.5681, 0.0617, 0.1571], ["O", 0.0583, 0.3156, 0.5877], ["O", 0.9806, 0.8544, 0.9623], ["Si", 0.3192, 0.603, 0.7613], ["Si", 0.4574, 0.6282, 0.9428], ["Si", 0.9094, 0.7721, 0.0299], ["Si", 0.4536, 0.7949, 0.2768], ["O", 0.5522, 0.2542, 0.1021], ["Si", 0.4072, 0.0112, 0.8917], ["O", 0.044, 0.6849, 0.6053], ["O", 0.1448, 0.1905, 0.955], ["O", 0.2114, 0.5702, 0.8195], ["O", 0.2126, 0.6805, 0.3558], ["O", 0.5299, 0.5361, 0.1723], ["O", 0.3266, 0.5417, 0.4481], ["O", 0.9744, 0.9201, 0.7694], ["Si", 0.1777, 0.0684, 0.9754], ["O", 0.0863, 0.5894, 0.9837], ["Si", 0.8336, 0.4848, 0.1565], ["Si", 0.9283, 0.3308, 0.5851], ["Si", 0.1226, 0.5119, 0.8882], ["O", 0.0211, 0.4895, 0.8155], ["O", 0.9868, 0.0959, 0.4448], ["O", 0.6276, 0.878, 0.0876], ["O", 0.7806, 0.141, 0.4074], ["O", 0.3872, 0.0154, 0.5127], ["O", 0.5792, 0.7966, 0.315], ["P", 0.0422, 0.595, 0.1002], ["O", 0.8347, 0.009, 0.5588], ["O", 0.4345, 0.2699, 0.6994], ["O", 0.9709, 0.0302, 0.1257], ["O", 0.7089, 0.8688, 0.6592], ["O", 0.4541, 0.1146, 0.8341], ["O", 0.8942, 0.3822, 0.6953], ["Si", 0.65, 0.8924, 0.3556], ["O", 0.8851, 0.3551, 0.9026], ["O", 0.9948, 0.7101, 0.1031], ["O", 0.7037, 0.4865, 0.6362], ["Si", 0.3205, 0.1167, 0.4554], ["Si", 0.6169, 0.5374, 0.0784], ["O", 0.1652, 0.4005, 0.9365], ["O", 0.53, 0.7798, 0.7139], ["P", 0.9338, 0.7042, 0.6274], ["O", 0.4485, 0.7519, 0.9106], ["O", 0.7737, 0.0232, 0.0767], ["O", 0.9104, 0.0318, 0.9224], ["O", 0.4748, 0.9766, 0.9928], ["O", 0.7089, 0.2563, 0.9612], ["Si", 0.5951, 0.3066, 0.9929], ["P", 0.313, 0.6259, 0.3527], ["O", 0.3603, 0.2242, 0.5053], ["Si", 0.4289, 0.7962, 0.7915], ["P", 0.1484, 0.2644, 0.6548], ["Si", 0.9042, 0.4392, 0.8086], ["Si", 0.079, 0.0531, 0.188], ["O", 0.7038, 0.7038, 0.7921], ["O", 0.7311, 0.3415, 0.3775], ["O", 0.9384, 0.5263, 0.0954], ["O", 0.8211, 0.5346, 0.8257], ["Si", 0.1869, 0.287, 0.8836], ["O", 0.4153, 0.6931, 0.3597], ["O", 0.5784, 0.6183, 0.9862], ["Si", 0.6517, 0.7573, 0.6885], ["O", 0.1733, 0.1531, 0.636], ["O", 0.3932, 0.877, 0.3727], ["O", 0.4497, 0.9052, 0.1968], ["O", 0.2928, 0.0438, 0.9343], ["O", 0.8854, 0.8037, 0.5708], ["P", 0.3981, 0.5345, 0.5502], ["O", 0.8774, 0.2142, 0.5747], ["O", 0.8289, 0.8274, 0.1106], ["O", 0.5598, 0.9836, 0.3994], ["O", 0.3806, 0.5827, 0.0367], ["Si", 0.7129, 0.2227, 0.3358], ["O", 0.7254, 0.8688, 0.4536], ["O", 0.1184, 0.2886, 0.7727], ["Si", 0.3669, 0.3093, 0.5996], ["O", 0.7324, 0.1981, 0.2087], ["O", 0.8988, 0.402, 0.482], ["O", 0.1019, 0.9913, 0.9068], ["O", 0.4028, 0.9196, 0.8037], ["O", 0.5127, 0.2989, 0.8966], ["O", 0.3885, 0.082, 0.3447], ["O", 0.733, 0.5598, 0.128], ["O", 0.3189, 0.5457, 0.646]]}, "structure_after_r2scan": {"lattice_angstrom": [[12.374, 0.224, 0.168], [0.224, 12.995, 0.204], [0.168, 0.204, 12.179]], "sites_fractional": [["O", 0.0997, 0.9815, 0.3013], ["O", 0.8694, 0.4625, 0.2835], ["O", 0.7473, 0.5338, 0.4453], ["Si", 0.4222, 0.6071, 0.1849], ["O", 0.9002, 0.6942, 0.7373], ["Si", 0.7985, 0.8891, 0.5747], ["P", 0.7567, 0.5772, 0.5637], ["O", 0.5689, 0.2117, 0.3206], ["O", 0.4286, 0.5791, 0.8557], ["O", 0.0636, 0.1532, 0.2397], ["Si", 0.0813, 0.0942, 0.3611], ["Si", 0.4415, 0.2405, 0.8067], ["O", 0.7147, 0.9289, 0.2714], ["Si", 0.8183, 0.6474, 0.8322], ["O", 0.8799, 0.613, 0.5574], ["O", 0.1827, 0.1329, 0.4242], ["P", 0.4265, 0.0073, 0.4224], ["O", 0.4985, 0.6105, 0.4907], ["P", 0.9842, 0.9406, 0.8731], ["O", 0.6096, 0.4175, 0.0157], ["O", 0.324, 0.5748, 0.2692], ["Si", 0.8421, 0.286, 0.0013], ["Si", 0.8787, 0.0578, 0.0436], ["O", 0.1156, 0.5436, 0.169], ["Si", 0.5056, 0.9551, 0.1142], ["Si", 0.5927, 0.1676, 0.1948], ["Si", 0.7293, 0.9119, 0.1407], ["O", 0.8288, 0.3529, 0.1102], ["O", 0.3328, 0.7381, 0.7571], ["O", 0.4223, 0.4335, 0.5213], ["O", 0.3229, 0.2689, 0.8587], ["O", 0.1745, 0.0295, 0.0906], ["Si", 0.8611, 0.1119, 0.5068], ["O", 0.8451, 0.7005, 0.9451], ["O", 0.2473, 0.3585, 0.6236], ["O", 0.475, 0.7097, 0.2202], ["O", 0.6911, 0.6823, 0.576], ["Si", 0.8086, 0.4287, 0.3967], ["O", 0.9012, 0.1776, 0.0322], ["O", 0.5445, 0.0559, 0.1789], ["O", 0.064, 0.296, 0.5786], ["O", 0.9887, 0.8464, 0.9585], ["Si", 0.3361, 0.613, 0.7684], ["Si", 0.4662, 0.6456, 0.9586], ["Si", 0.9089, 0.7686, 0.0279], ["Si", 0.4371, 0.8078, 0.2999], ["O", 0.5545, 0.2355, 0.0882], ["Si", 0.4109, 0.0178, 0.8771], ["O", 0.0617, 0.683, 0.6045], ["O", 0.1489, 0.1898, 0.9589], ["O", 0.2235, 0.5654, 0.8073], ["O", 0.15, 0.6611, 0.3529], ["O", 0.5148, 0.5146, 0.1807], ["O", 0.2958, 0.581, 0.471], ["O", 0.9739, 0.9141, 0.7592], ["Si", 0.1739, 0.0657, 0.9628], ["O", 0.0827, 0.5847, 0.9666], ["Si", 0.8394, 0.4664, 0.1558], ["Si", 0.9294, 0.3145, 0.5904], ["Si", 0.1303, 0.5069, 0.8741], ["O", 0.0346, 0.4817, 0.7936], ["O", 0.9728, 0.0999, 0.4365], ["O", 0.6149, 0.8837, 0.0922], ["O", 0.7602, 0.146, 0.429], ["O", 0.3746, 0.0419, 0.5369], ["O", 0.5592, 0.8125, 0.3541], ["P", 0.039, 0.5831, 0.0897], ["O", 0.8369, 0.0062, 0.5743], ["O", 0.443, 0.2854, 0.6802], ["O", 0.9692, 0.0065, 0.1234], ["O", 0.7247, 0.8536, 0.6804], ["O", 0.4629, 0.1172, 0.8149], ["O", 0.8994, 0.3703, 0.7016], ["Si", 0.6372, 0.9029, 0.3775], ["O", 0.9165, 0.346, 0.9111], ["O", 0.9916, 0.6966, 0.1019], ["O", 0.7312, 0.5012, 0.6501], ["Si", 0.3004, 0.142, 0.4784], ["Si", 0.6104, 0.5181, 0.0875], ["O", 0.1703, 0.3955, 0.9269], ["O", 0.5319, 0.7729, 0.6992], ["P", 0.9462, 0.7004, 0.6158], ["O", 0.4694, 0.764, 0.9133], ["O", 0.7618, 0.0223, 0.0851], ["O", 0.8899, 0.0114, 0.9195], ["O", 0.4617, 0.9922, 0.9953], ["O", 0.7259, 0.2606, 0.9528], ["Si", 0.6036, 0.3002, 0.9835], ["P", 0.2657, 0.6455, 0.3584], ["O", 0.3608, 0.2513, 0.482], ["Si", 0.4379, 0.8022, 0.7896], ["P", 0.1671, 0.2695, 0.6426], ["Si", 0.9175, 0.4314, 0.8118], ["Si", 0.0778, 0.0397, 0.1819], ["O", 0.6974, 0.6811, 0.7958], ["O", 0.7252, 0.3403, 0.369], ["O", 0.9333, 0.5201, 0.0813], ["O", 0.8336, 0.524, 0.8453], ["Si", 0.1959, 0.2819, 0.8828], ["O", 0.3329, 0.7436, 0.3594], ["O", 0.5854, 0.613, 0.0013], ["Si", 0.6589, 0.7474, 0.6885], ["O", 0.2249, 0.1695, 0.6121], ["O", 0.3862, 0.9047, 0.3944], ["O", 0.4227, 0.8947, 0.1939], ["O", 0.2847, 0.0437, 0.8987], ["O", 0.8992, 0.8045, 0.5643], ["P", 0.4052, 0.5542, 0.53], ["O", 0.8771, 0.2031, 0.5924], ["O", 0.8238, 0.8277, 0.1082], ["O", 0.5535, 0.0018, 0.4188], ["O", 0.38, 0.6254, 0.059], ["Si", 0.6998, 0.2225, 0.3405], ["O", 0.7214, 0.8798, 0.4721], ["O", 0.1326, 0.268, 0.765], ["Si", 0.3741, 0.3308, 0.5776], ["O", 0.7251, 0.1817, 0.2144], ["O", 0.8956, 0.3824, 0.4834], ["O", 0.0869, 0.0023, 0.8971], ["O", 0.4209, 0.9247, 0.7929], ["O", 0.5309, 0.2931, 0.8767], ["O", 0.3756, 0.0997, 0.3579], ["O", 0.727, 0.5308, 0.1402], ["O", 0.3712, 0.5609, 0.6538]]}, "run_times": ["r²SCAN and HSE06 on the channel's crystal in our DFT code (4 atoms): 11 s on 16 vCPUs (Intel Xeon).", "melt, quench and vibrations of the glass with PET-MAD, 6 runs (124 atoms): 1,257 to 6,115 s each on 4 vCPUs (AMD EPYC, Intel Xeon).", "r²SCAN relaxation of the glass in our DFT code, 6 runs (124 atoms): 129 to 330 s each on 16 vCPUs (AMD EPYC, Intel Xeon).", "levels of the glass in our DFT code, once with HSE06 and twice with dielectric-dependent PBE0, 6 runs (124 atoms): 301 to 378 s each on 16 vCPUs (AMD EPYC).", "melt and quench of the insulator on the channel with PET-MAD, 10 runs (301 atoms): 1,479 to 1,804 s each on 16 vCPUs (AMD EPYC).", "r²SCAN relaxation of the stack in our DFT code, 10 runs (391 atoms): 347 to 816 s each on 16 vCPUs (AMD EPYC, Intel Xeon)."]}